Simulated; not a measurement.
{"formula": "La2RhIr3Sn4", "space_group": "P-4m2", "property": "Mössbauer parameters", "of": {"nucleus": "119Sn"}, "method": {"name": "r²SCAN", "program": "dft", "known_error": "In our tests its isomer shifts missed 27 measured ones by 0.12 mm/s on average, and its splittings were typically a quarter off, and too large for tin(II)."}, "notes": ["The parameters are for atoms at rest. Velocities are for the γ ray of 23.87 keV. The splitting has the sign of eQVzz, for the excited level's tabulated quadrupole moment Q of −132 mb (Stone, IAEA, INDC(NDS)-0833, 2021). A site's number counts its element's sites in the structure's order.", "The isomer shift is against CaSnO₃ or SnO₂, from the density at the nucleus by a straight line that is fitted to the measured shifts of 27 sites. How well it ranks similar crystals hasn't been tested.", "Spin–orbit coupling is left out, which can move the gradients at and beside Ir and Sn. In our tests it moved some heavy elements' by next to nothing, and Bi's in Bi₂Se₃ by over half."], "structure": {"cell": {"a": 4.497, "c": 10.844}, "sites": [["La", "2g", 0, 0.5, 0.2507], ["Rh", "1a", 0, 0, 0], ["Ir", "1b", 0.5, 0.5, 0], ["Ir", "2g", 0, 0.5, 0.6328], ["Sn", "1c", 0.5, 0.5, 0.5], ["Sn", "1d", 0, 0, 0.5], ["Sn", "2g", 0, 0.5, 0.8723]], "relaxed_in": "r²SCAN", "starting_structure": "a calculated one from the Alexandria database"}, "values": {"sites": {"Sn1": {"isomer_shift_mm_per_s": 1.55, "quadrupole_splitting_mm_per_s": 0.64, "Vzz_1e21_V_per_m2": -7.68, "asymmetry": 0, "Vzz_axis": "along c"}, "Sn2": {"isomer_shift_mm_per_s": 1.55, "quadrupole_splitting_mm_per_s": 0.64, "Vzz_1e21_V_per_m2": -7.67, "asymmetry": 0, "Vzz_axis": "along c"}, "Sn3": {"isomer_shift_mm_per_s": 1.56, "quadrupole_splitting_mm_per_s": 0.68, "Vzz_1e21_V_per_m2": -7.89, "asymmetry": 0.45, "Vzz_axis": "along c (towards a neighbouring Ir)"}}, "mean_isomer_shift_mm_per_s": 1.56}, "ground_state": {"method": "r²SCAN", "program": "dft", "energy_above_hull_meV_per_atom": 0, "magnetic_order": "none"}, "notes_on_the_results": {"notes": ["By Löwdin's projections, Sn1's valence shell holds 1.33 s and 2.73 p electrons, of which the p orbital along the axis of Vzz holds 1.00 electrons, and the two across it 0.87 each on average; Sn2's valence shell holds 1.33 s and 2.73 p electrons, of which the p orbital along the axis of Vzz holds 1.00 electrons, and the two across it 0.87 each on average; Sn3's valence shell holds 1.35 s and 2.83 p electrons, of which the p orbital along the axis of Vzz holds 0.98 electrons, and the two across it 0.93 each on average. These counts move charge from anions to cations, so they compare only between sites with like neighbours, and to about 0.03 electron. In our tests an imbalance of under 0.2 electron followed the gradient poorly. In a few test crystals an s electron was worth about +3.6 mm/s of shift, and a p electron −0.4."]}, "run_times": {"this_property": ["r²SCAN single point with electric field gradients (10 atoms, 1,800 k-points): 31 s on 16 vCPUs (AMD EPYC).", "r²SCAN single point with electric field gradients (10 atoms, 784 k-points): 54 s on 4 vCPUs (AMD EPYC).", "r²SCAN single point (10 atoms, 384 k-points): 38 s on 4 vCPUs (AMD EPYC).", "Together these used 14 vCPU-minutes."]}}